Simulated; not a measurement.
{"formula": "Cu2ScSe3", "space_group": "C2/m", "property": "relaxed structure and formation energy", "method": {"name": "r²SCAN", "program": "dft", "known_error": "On compounds other than oxides and halides in our tests, it missed measured formation enthalpies by 0.06 eV per atom and volumes by 1.6% on average. Its competing phases and elements may have used any of our builds. Put on one zero, their energies agreed within 0.13 meV per atom in nine of ten, but about one magnetic run in fifty ended in another state."}, "notes": ["A learned potential took the relaxation's first steps, and DFT finished it. No distortion of lower symmetry was looked for, except any that an order of spins or orbitals brings, so the crystal may be unstable against one.", "The hull is built from a list of measured and predicted phases of these elements, in the same method. Most of those were relaxed by a learned potential and then loosely by DFT, which in a few left the potential's cell as it was.", "In our tests the cohesive energies of 22 transition metals missed by 0.4 eV per atom on average, and a compound carries its elements' errors in proportion.", "The states at the Fermi level are averaged over about 0.1 eV.", "A label such as Cu1 counts that element's sites, in the structure's order.", "The formation energy is relative to fcc Cu, hcp Sc (ferromagnetic in r²SCAN, unlike the real metal; the moments lower that metal by about 40 meV per Sc atom) and trigonal Se.", "Our list of phases has no other structure of this formula, so none was compared."], "structure": {"cell": {"a": 19.442, "b": 3.809, "c": 6.838, "beta": 96.58}, "sites": [["Cu", "4i", 0.0437, 0, 0.1684], ["Cu", "4i", 0.2918, 0, 0.5698], ["Sc", "4i", 0.3468, 0, 0.9661], ["Se", "4i", 0.0818, 0, 0.8412], ["Se", "4i", 0.2464, 0, 0.2267], ["Se", "4i", 0.4141, 0, 0.6439]], "relaxed_in": "r²SCAN", "before_relaxation": {"source": "a calculated one from the Alexandria database", "space_group": "C2/m", "cell": {"a": 19.541, "b": 3.838, "c": 6.883, "beta": 96.63}, "sites": [["Cu", "4i", 0.0442, 0, 0.1664], ["Cu", "4i", 0.2916, 0, 0.5699], ["Sc", "4i", 0.3476, 0, 0.9643], ["Se", "4i", 0.0821, 0, 0.8387], ["Se", "4i", 0.2467, 0, 0.2246], ["Se", "4i", 0.4146, 0, 0.643]]}}, "values": {"formation_energy_eV_per_atom": -0.887, "energy_above_hull_meV_per_atom": 48, "cohesive_energy_eV_per_atom": 4.12, "band_gap_eV": 0.0, "states_at_fermi_level_per_eV_per_atom": 0.5, "unenhanced_sommerfeld_coefficient_mJ_per_K2_per_mol_of_atoms": 1.17, "density_g_per_cm3": 5.4, "volume_Å3_per_atom": 20.96, "magnetic_order": "none", "dimensions_of_bonding": 3, "is_polar": false, "nearest_neighbours_Å": {"Cu–Se": 2.37, "Sc–Se": 2.62}, "neighbours": {"Cu1": "4 Se (2 at 2.39, 1 at 2.43 and 1 at 2.44 Å), 1 Cu at 2.70 Å and 2 Sc at 3.08 Å [CuSe₄ tetrahedron, angles 106 to 113°]", "Cu2": "4 Se (1 at 2.37, 1 at 2.41 and 2 at 2.52 Å), 2 Cu at 2.61 Å and 1 Sc at 2.80 Å [CuSe₄ tetrahedron, angles 98 to 117°]", "Sc": "6 Se at 2.62 to 2.85 Å and 3 Cu (1 at 2.80 and 2 at 3.08 Å) [ScSe₆ octahedron, angles 81 to 98°]", "Se1": "2 Cu at 2.43 and 2.44 Å and 2 Sc at 2.62 Å", "Se2": "3 Cu (1 at 2.41 and 2 at 2.52 Å) and 3 Sc (1 at 2.79 and 2 at 2.85 Å)", "Se3": "3 Cu (1 at 2.37 and 2 at 2.39 Å) and 1 Sc at 2.69 Å"}, "shortest_distances_of_other_pairs_Å": {"Sc–Sc": 3.81}, "lowest_mixture_of_other_formulas": [{"formula": "Cu3Se2", "space_group": "P-42_1m", "share_of_atoms": 0.417, "formation_energy_eV_per_atom": -0.191, "structure_is_from": "the Materials Project"}, {"formula": "Sc2Se3", "space_group": "Fddd", "share_of_atoms": 0.417, "formation_energy_eV_per_atom": -1.97, "structure_is_from": "the Materials Project"}, {"formula": "CuSe", "space_group": "P-3m1", "share_of_atoms": 0.167, "formation_energy_eV_per_atom": -0.203, "structure_is_from": "our own calculations"}], "energy_above_that_mixture_meV_per_atom": 48}, "notes_on_the_results": {"notes": ["Through its 4 Se, Cu1 shares edges with 1 Cu and 2 Sc, and corners with 4 Cu (Cu–Se–Cu 106 to 113°) and 2 Sc. Through its 4 Se, Cu2 shares a face with 1 Sc, edges with 2 Cu, and corners with 4 Cu (Cu–Se–Cu 98 to 113°) and 7 Sc. Through its 6 Se, Sc shares a face with 1 Cu, edges with 2 Cu and 4 Sc, and corners with 9 Cu.", "The relaxed crystal is itself among the listed phases, one from Alexandria.", "No lower state came from starting with parallel or opposed spins."]}, "run_times": {"relaxation_and_ground_state": ["The learned potential PET-MAD, first guess at the structure, which DFT may not use (12 atoms): 13 s on 4 vCPUs (Intel Xeon).", "r²SCAN single point, 13 runs: from 9 s (12 atoms, 36 k-points, spin-polarised) to 4.6 min (24 atoms, 72 k-points, spin-polarised, light settings) on 4 vCPUs, summing to 15 min.", "r²SCAN relaxation (12 atoms, 160 k-points, 5 steps): 32 s on 4 vCPUs (Intel Xeon 6975P-C).", "r²SCAN single point with band energies (12 atoms, 200 k-points, bands at 254 k-points): 3 s on one H100 GPU.", "Together these used 64 vCPU-minutes and 3 s of an H100."]}}